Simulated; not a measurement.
{"formula": "C28H30MnN6O8S2", "space_group": "P-1", "property": "effective masses", "method": {"name": "r²SCAN+rVV10 without spin–orbit coupling or phonons, as the bare bands' conductivity masses, averaged over each edge's carriers at 300 K", "program": "The DFT code and BoltzTraP2 26.3.1", "known_error": "We have no test on magnets or on bands as narrow as its electrons' and holes', whose masses depend strongly on the functional, and whose real carriers often hop as small polarons."}, "notes": ["A carrier's mass is the harmonic mean over directions.", "The distance to the next band is the least at one k-point, among the states within 0.1 eV of the edge.", "A density-of-states mass is that of one band with both spins which would hold as many carriers.", "The moments are held in their order, which a real crystal may have lost at 300 K. Another order, even of nearly the same energy, can halve or double a heavy mass.", "Values are capped at 50 mₑ. A heavier mass is only rough, and the interpolation's noise can make it far too light.", "Coordinates of k are in the reciprocal axes of the conventional cell.", "The remaining notes are on the crystal's structure and ground state.", "Without a U, the gap in r²SCAN+rVV10 of a compound with moments on an open d shell can be several times too narrow.", "r²SCAN+rVV10 can choose the wrong magnetic order, or give one to a crystal that really has none."], "caution": "Some of these results are doubtful; see the notes after them.", "structure": {"cell": {"a": 6.948, "b": 7.762, "c": 14.695, "alpha": 102.64, "beta": 100.03, "gamma": 92.6}, "sites": [["N", "2i", 0.0603, 0.0985, 0.8726], ["N", "2i", 0.0772, 0.6516, 0.4151], ["N", "2i", 0.1165, 0.2524, 0.0932], ["H", "2i", 0.0407, 0.358, 0.9394], ["H", "2i", 0.0689, 0.4785, 0.7983], ["H", "2i", 0.0803, 0.8475, 0.7933], ["H", "2i", 0.1122, 0.9454, 0.6471], ["H", "2i", 0.1394, 0.1755, 0.5672], ["H", "2i", 0.218, 0.3944, 0.6367], ["H", "2i", 0.2912, 0.6451, 0.9438], ["H", "2i", 0.2793, 0.9324, 0.2875], ["H", "2i", 0.3416, 0.8861, 0.0895], ["H", "2i", 0.3454, 0.1848, 0.4389], ["H", "2i", 0.3727, 0.8204, 0.8955], ["H", "2i", 0.4305, 0.7136, 0.1918], ["H", "2i", 0.4643, 0.0844, 0.2724], ["H", "2i", 0.4701, 0.0812, 0.6643], ["H", "2i", 0.5271, 0.7635, 0.9913], ["Mn", "1a", 0, 0, 0], ["C", "2i", 0.0573, 0.2714, 0.8729], ["C", "2i", 0.0733, 0.3376, 0.7942], ["C", "2i", 0.0816, 0.9866, 0.7923], ["C", "2i", 0.0939, 0.2202, 0.7107], ["C", "2i", 0.0987, 0.0419, 0.7104], ["C", "2i", 0.1061, 0.2833, 0.6219], ["C", "2i", 0.1041, 0.4729, 0.408], ["C", "2i", 0.2439, 0.7607, 0.4645], ["C", "2i", 0.2411, 0.3382, 0.1528], ["C", "2i", 0.3102, 0.4661, 0.4545], ["C", "2i", 0.3747, 0.7747, 0.9606], ["C", "2i", 0.3948, 0.6401, 0.4888], ["C", "2i", 0.4118, 0.3197, 0.4646], ["C", "2i", 0.4295, 0.9477, 0.2757], ["O", "2i", 0.0225, 0.6473, 0.6273], ["O", "2i", 0.255, 0.9214, 0.4829], ["O", "2i", 0.2914, 0.9024, 0.0249], ["O", "2i", 0.4528, 0.8369, 0.1879], ["S", "2i", 0.4114, 0.4549, 0.2364]], "relaxed_in": "r²SCAN+rVV10", "starting_structure": "a measured one from the Crystallography Open Database"}, "values": {"electron_mass_mₑ": 6.7, "electron_masses_by_direction_mₑ": {"along a": 2.3, "at 6° from b": "over 50", "at 5° from the normal to the ab plane": "over 50"}, "electron_density_of_states_mass_mₑ": 7.1, "effective_density_of_conduction_states_at_300_K_per_cm3": 4.8e+20, "conduction_bottom_at": "zone-boundary point k = (0.5, −0.5, 0)", "distance_to_the_next_conduction_band_of_its_spin_eV": 1.23, "distance_to_the_conduction_bottom_of_the_other_spin_eV": 0.0, "hole_mass_mₑ": "over 50", "hole_masses_by_direction_mₑ": {"at 5° from [110]": "over 50", "at 19° from [1−10]": "over 50", "at 16° from the normal to the ab plane": "over 50"}, "hole_density_of_states_mass_mₑ": 11, "effective_density_of_valence_states_at_300_K_per_cm3": 9.7e+20, "valence_top_at": "zone-boundary point k = (0.5, −0.5, 0)", "distance_to_the_next_valence_band_of_its_spin_eV": 0.19, "distance_to_the_valence_top_of_the_other_spin_eV": 1.48}, "ground_state": {"method": "r²SCAN+rVV10", "program": "dft", "energy_above_hull_meV_per_atom": 219, "magnetic_order": "ferromagnetic", "kind_of_order_is_decided_in_this_method": false}, "notes_on_the_results": {"notes": ["Electrons, whose edge lies at the zone-boundary point k = (0.5, −0.5, 0): 2.26 mₑ along a, 240 at 6° from b and 1100 at 5° from the normal to the ab plane, with a harmonic mean of 6.69. Their density-of-states mass, that of one band with both spins which would hold as many carriers as all their valleys do, is 7.11 mₑ. At the edge's own wavevector, the next band of its spin lies 1.48 eV higher. Among the states within 0.1 eV of the edge, that vertical distance falls to about 1.23 eV. The other spin's edge lies at about the same level.", "Holes, whose edge lies at the zone-boundary point k = (0.5, −0.5, 0): 110 mₑ at 5° from [110], 1200 at 19° from [1−10] and 1800 at 16° from the normal to the ab plane, with a harmonic mean of 280. Their density-of-states mass, that of one band with both spins which would hold as many carriers as all their valleys do, is 11.4 mₑ. At the edge's own wavevector, the next band of its spin lies 0.23 eV lower. Among the states within 0.1 eV of the edge, that vertical distance falls to about 0.19 eV. The other spin's edge lies about 1.48 eV lower.", "The gap of these bands, 0.13 eV, is well under HSE06's, 1.55, so their edges may be other states than the real ones, or have other shapes.", "The real crystal may be a metal, without these band edges.", "The remaining notes are on the crystal's structure and ground state.", "The magnetic order is undecided, since the lowest states are too close to rank with confidence."]}, "run_times": {"this_property": ["r²SCAN+rVV10 single point with band energies, 4 runs (75 atoms, 60 k-points, spin-polarised): from 85 s (bands at 46 k-points) to 3.6 min (bands at 320 k-points) on 16 vCPUs (AMD EPYC), summing to 12 min.", "BoltzTraP2, band interpolation and Boltzmann transport (75 atoms, 4 bands, 231 irreducible k-points): 3 s on 4 vCPUs (AMD EPYC).", "Together these used 3.1 vCPU-hours."]}}